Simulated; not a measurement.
{"guest": "P", "face": "Cu(111)", "about": "P in place of Cu, from the face inwards. That bears on whether it gathers at the face of a growing film of Cu, or is buried in it.", "method": "Plane-wave PAW DFT in VASP 6.6.1, with its usual datasets at 450 eV. rev-vdW-DF2 made the structures, from the proposals of the learned potential PET-MAD. RPBE, BEEF-vdW and r²SCAN+rVV10 are single points on those, with all lengths scaled to each one's own lattice. The face is an ideal one, in a small cell with no other defect, and energies are electronic unless they say otherwise. The slab is Cu54, 10.4 Å thick with its lowest 18 atoms held, in a cell of 0.51 nm² by 23.9 Å. Its k-mesh is 3×3 for structures and 7×7 for energies, which are extrapolated from a Gaussian smearing of 0.2 eV, and have a dipole correction. The slab's runs have no spin, and each state was tested for a magnet from one start in rev-vdW-DF2. Against rev-vdW-DF2's, lengths are +2.0% in RPBE, +1.6% in BEEF-vdW, -1.0% in r²SCAN+rVV10. The guest is counted from PH3 less 3/2 H2, in the gas, and the atom that it replaces from solid Cu.", "search": "One Cu atom was replaced in each of 3 of its planes. At each site, PET-MAD relaxed 32 starts up to 1.5 Å off the site, and DFT the lowest one or two that stayed within 2.4 Å of it and left the other atoms on theirs. Any structure in which whole planes of the film had slid was set aside, even if lower, since these values are for the unfaulted film. The guest may be lower between the atoms, on top of the face, or where a neighbour has filled the site, none of which is sought here, and nor is any barrier.", "known_errors": ["Our check against measurements, mostly quoted ones, had only lone atoms in pure metals, with no halogen and only two on a lattice site. It added the interstitials' zero-point energies. For the deepest H's energy against the enthalpy of solution in the bulk, in 14 cases (H), rev-vdW-DF2 was off by a mean 0.11 eV (24% of their mean size), and by 21% in the changes between them, which met our mark. The first figure is 42% in RPBE, 52% in BEEF-vdW and 23% in r²SCAN+rVV10. For the face's state against the deepest, beside the enthalpy of segregation, in 15 cases (C, S, Si and H), rev-vdW-DF2 was off by a mean 0.29 eV (23% of their mean size), and by 56% in the changes between them, which missed our mark. The first figure is 25% in RPBE, 25% in BEEF-vdW and 30% in r²SCAN+rVV10. Those on a lattice site were off by 0.70 eV (50%) and 0.75 eV (79%), against measurements that we had marked beforehand as weak.", "In random samples, the differences between a case's states and tops moved by a mean 0.01 eV (1% of their mean size) and at most 0.10 eV, in 174 cases, with two more k-points each way in rev-vdW-DF2. Lone atoms' formation energies then moved by a mean 0.01 eV (1% of their mean size) and at most 0.14 eV, in 171 cases. The Bader charges' grid wasn't tested.", "Our DFT code, a second code with its own datasets, differed on the energies between states and tops by a mean 0.02 eV (1% of their mean size) and at most 0.14 eV, in 122 cases, and in r²SCAN+rVV10 by a mean 0.02 eV (1% of their mean size) and at most 0.15 eV, in 122 cases. It didn't repeat the formation energies.", "On lattice sites, a larger slab moved those differences in rev-vdW-DF2 by a mean 0.11 eV (13% of their mean size) and at most 0.53 eV, in 18 cases, and the formation energies by a mean 0.09 eV (5% of their mean size) and at most 0.59 eV, in 20 cases.", "Between the atoms, a larger slab moved those differences in rev-vdW-DF2 by a mean 0.08 eV (4% of their mean size) and at most 0.37 eV, in 9 cases, and the formation energies by a mean 0.05 eV (4% of their mean size) and at most 0.20 eV, in 9 cases.", "With three times the starts, on the same potential, 1 of 119 states and 1 of 15 tops were new or over 0.05 eV lower."], "sites": [{"site_under_the_outermost_atoms_Å": 0.0, "the_guest_lies": "in the site", "formation_energy_eV": {"rev-vdW-DF2": -0.97, "RPBE": -0.45, "BEEF-vdW": -0.68, "r²SCAN+rVV10": -1.06, "range": "0.61 eV, 77% of their mean size", "signs": "agree"}, "energy_over_that_at_4.1_Å_eV": {"rev-vdW-DF2": -0.8, "RPBE": -0.78, "BEEF-vdW": -0.72, "r²SCAN+rVV10": -1.01, "range": "0.29 eV, 35% of their mean size", "signs": "agree"}, "in_rev-vdW-DF2": {"move_off_the_site_Å": 0.01, "height_over_the_clean_face's_outermost_atoms_Å": 0.01, "nearest_neighbours_Å": {"Cu": [2.53, 2.53, 2.53, 2.54, 2.54, 2.54, 2.55, 2.55, 2.55]}, "bader_charge_e": -0.48, "largest_move_of_a_film_atom_Å": 0.03, "it_and_its_neighbours_Å": "P 0.00 0.00 0.01; Cu 0.00 -1.46 -2.06; Cu 1.26 0.73 -2.06; Cu -1.26 0.73 -2.06; Cu 2.54 0.00 0.02; Cu 1.27 -2.20 0.02; Cu 1.27 2.21 0.02; Cu -1.27 2.20 0.02; Cu -1.28 -2.20 0.02; Cu -2.55 0.00 0.02"}}, {"site_under_the_outermost_atoms_Å": 2.1, "the_guest_lies": "in the site", "formation_energy_eV": {"rev-vdW-DF2": -0.16, "RPBE": 0.34, "BEEF-vdW": 0.06, "r²SCAN+rVV10": -0.04, "range": "0.50 eV, 333% of their mean size", "signs": "differ"}, "energy_over_that_at_4.1_Å_eV": {"rev-vdW-DF2": 0.01, "RPBE": 0.01, "BEEF-vdW": 0.02, "r²SCAN+rVV10": 0.01, "range": "0.01 eV, of values near zero", "signs": "too near zero to tell"}, "in_rev-vdW-DF2": {"move_off_the_site_Å": 0.08, "height_over_the_clean_face's_outermost_atoms_Å": -2.14, "nearest_neighbours_Å": {"Cu": [2.49, 2.49, 2.49, 2.55, 2.55, 2.55, 2.55, 2.55, 2.55, 2.61, 2.61, 2.61]}, "bader_charge_e": -0.41, "largest_move_of_a_film_atom_Å": 0.04, "it_and_its_neighbours_Å": "P 0.00 0.00 -2.14; Cu 0.00 -1.48 -4.15; Cu -1.28 0.74 -4.15; Cu 1.28 0.74 -4.15; Cu 2.55 0.00 -2.06; Cu -2.55 0.00 -2.06; Cu 1.28 2.21 -2.06; Cu -1.28 2.21 -2.06; Cu 1.27 -2.21 -2.06; Cu -1.27 -2.21 -2.06; Cu 0.00 1.47 0.02; Cu 1.27 -0.74 0.02; Cu -1.27 -0.74 0.02"}}, {"site_under_the_outermost_atoms_Å": 4.1, "the_guest_lies": "in the site", "formation_energy_eV": {"rev-vdW-DF2": -0.17, "RPBE": 0.33, "BEEF-vdW": 0.04, "r²SCAN+rVV10": -0.05, "range": "0.50 eV, 339% of their mean size", "signs": "differ"}, "in_rev-vdW-DF2": {"move_off_the_site_Å": 0.01, "height_over_the_clean_face's_outermost_atoms_Å": -4.16, "nearest_neighbours_Å": {"Cu": [2.54, 2.54, 2.54, 2.55, 2.55, 2.55, 2.56, 2.56, 2.56, 2.56, 2.56, 2.56]}, "bader_charge_e": -0.43, "largest_move_of_a_film_atom_Å": 0.02, "it_and_its_neighbours_Å": "P 0.00 0.00 -4.16; Cu 0.00 1.48 -2.08; Cu 0.00 -1.47 -6.23; Cu 1.28 -0.74 -2.08; Cu 1.28 0.74 -6.23; Cu -1.28 -0.74 -2.08; Cu -1.28 0.74 -6.23; Cu 2.56 0.00 -4.15; Cu 1.28 2.22 -4.15; Cu 1.28 -2.22 -4.15; Cu -1.28 2.22 -4.15; Cu -2.56 0.00 -4.15; Cu -1.28 -2.22 -4.15"}}], "run_times": ["rev-vdW-DF2 single points on a crystal at several volumes in VASP (1 atoms): 406 s on 16 vCPUs (AMD EPYC).", "RPBE single points on a crystal at several volumes in VASP (1 atoms): 24 s on 16 vCPUs (AMD EPYC).", "BEEF-vdW single points on a crystal at several volumes in VASP (1 atoms): 333 s on 16 vCPUs (AMD EPYC).", "r²SCAN+rVV10 single points on a crystal at several volumes in VASP (1 atoms): 81 s on 16 vCPUs (AMD EPYC).", "a search with the learned potential PET-MAD, 4 runs (54 atoms): 42 to 62 s each on 16 vCPUs (AMD EPYC, Intel Xeon).", "rev-vdW-DF2 relaxation of a slab in VASP, with the learned potential PET-MAD choosing the steps, 5 runs (54 atoms): 471 to 718 s each on 16 vCPUs (AMD EPYC).", "rev-vdW-DF2 single point on a slab in VASP, with Bader's charges by critic2, 4 runs (54 atoms): 678 to 1,317 s each on 16 vCPUs (AMD EPYC).", "RPBE, BEEF-vdW and r²SCAN+rVV10 single points on a slab in VASP, 4 runs (54 atoms): 3,563 to 6,125 s each on 16 vCPUs (AMD EPYC, Intel Xeon).", "rev-vdW-DF2 test for spin in VASP, 4 runs (54 atoms): 864 to 1,384 s each on 16 vCPUs (AMD EPYC, Intel Xeon).", "rev-vdW-DF2 relaxation of a molecule, and its single points in four functionals, in VASP, 2 runs (2 to 4 atoms): 132 to 197 s each on 16 vCPUs (AMD EPYC)."]}